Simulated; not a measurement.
{"material": "amorphous SiO₂/largely crystalline HfO₂ with an oxide layer of B", "family": "dipole layers between amorphous silica and largely crystalline hafnia", "design": {"dopant": "B", "codopant": null, "share": 50}, "added_cations_1e14_per_cm2": {"B": 7.26}, "method": "Learned potentials made this structure. NEP89 quenched the two films, and PET-MAD relaxed them, and then, with every mass set to 25 u, melted the middle of the stack at 5000 K, held it at 3200 K for 4.5 ps, cooled it to 1400 K in 9 ps and then to 100 K, and relaxed it. r²SCAN at 500 eV (PAW, Γ point, dipole correction) then relaxed it for up to 12 steps, towards 0.12 eV/Å. Atoms tagged 0 stayed where the potentials put them, and those tagged 2 moved as one body. A threshold shift is the vacuum step of a blank, which is the same stack with a layer of HfO₂, less this stack's.", "check_against_measurements": "This method missed its check: for six elements, differences between mean shifts were 0.32 V off, where 0.25 was allowed and predicting no change gives 0.44. That supports a large change's direction, and not its size. The other quantities are unchecked. No measured shift was compared for B.", "limits": "There is no silicon channel, gate metal or fixed charge, and the layer was put at the interface by hand. The potentials have no explicit long-range electrostatics. PET-MAD's energies favour large dipoles more than r²SCAN's do, so it probably exaggerates differences between layers. The slab's free faces can set its gap.", "note": "This is one small glass. Its step scatters by about 0.8 V from glass to glass, so only the mean of many is a prediction. A state's shares are as the DFT code divides it among the atoms, and another division would give other shares.", "caution": "Some of these results are doubtful; see the notes after them.", "zero_of_the_shifts": "The blank only adds HfO₂ to HfO₂, which should shift nothing, yet its vacuum step lies 0.26 ± 0.05 V from that of the stack with no layer, for an unknown cause. So the zero of these shifts is unsure by about that much, and those from the blank were mostly more negative than the measured ones. This layer's mean shift is negative from the blank and positive from the stack with no layer, so the calculation doesn't show which way it moves a threshold.", "threshold_shift_of_all_cells_V": {"mean": -0.07, "standard_error": 0.08, "cells": 127, "mean_from_the_stack_with_no_layer": 0.189}, "r2SCAN": {"vacuum_step_hafnia_less_silica_eV": -1.34, "slab_gap_eV": 4.439, "highest_filled_state_shares": {"Si": 0.0, "O": 0.94, "Hf": 0.05, "B": 0.01}, "lowest_empty_state_shares": {"Si": 0.0, "O": 0.4, "Hf": 0.6, "B": 0.0}, "threshold_shift_V": -0.276, "largest_force_left_eV_per_angstrom": 0.102, "dopants": {"B": {"effective_coordination_number": 2.93, "oxygen_bond_angstrom": 1.365, "share_of_its_oxygens_on_Si": 0.29, "share_of_its_oxygens_on_Hf": 0.57}}, "Si_O_Si_bridges": 44, "oxygens_on_one_Si": 8, "O_O_bonds": 0}, "structure_from_the_learned_potentials": {"cell_angstrom": [10.5, 10.5, 29.0], "elements": "Si O Si O O O O O O Si O O O O Si Si O Si O Si O O O O Si O Si Si O O Si O O Si Si Si O O O Si O Si O O O Si Si Si Si O O O O O O O O O O O Si Si O O Si O O Si O O O O Hf O O O O O O O O O O O Hf Hf Hf O Hf O O O O O Hf Hf O O Hf O Hf O O O Hf O O O O Hf Hf O O Hf O O O O Hf Hf O O Hf Hf O O Hf O O Hf O O O Hf Hf O O O Hf O Hf O Hf O B O B B B O O O O B O O B O O B B O O O", "tags": "11101010110010101110000110000110000010011010110111100110111000100001110011112122211211121222111221212222121122212221211121121112211112211221222211111111111111111111", "positions_angstrom": [[3.625, 10.086, 14.299], [10.322, 1.203, 10.355], [2.457, 8.774, 11.714], [9.895, 1.526, 6.407], [3.753, 2.856, 12.96], [2.95, 8.216, 5.685], [3.165, 8.963, 13.169], [3.954, 6.67, 9.11], [8.256, 3.078, 9.956], [9.876, 2.725, 9.939], [7.539, 0.433, 5.639], [5.524, 9.154, 5.61], [1.575, 7.406, 11.838], [8.316, 4.594, 8.051], [6.86, 8.941, 10.965], [4.426, 3.384, 8.933], [1.076, 2.675, 13.318], [7.321, 4.291, 9.262], [10.476, 3.652, 11.144], [0.412, 2.685, 6.95], [1.203, 8.597, 7.596], [1.874, 0.763, 8.574], [1.94, 2.366, 6.534], [9.727, 6.113, 11.334], [8.124, 6.25, 11.532], [10.326, 4.081, 6.385], [7.068, 9.426, 6.08], [8.041, 10.284, 8.68], [0.317, 2.795, 8.579], [5.943, 8.192, 9.877], [10.462, 3.682, 12.758], [9.375, 7.399, 7.63], [2.1, 6.208, 7.179], [9.219, 7.242, 6.013], [4.06, 9.236, 6.34], [2.875, 1.327, 7.384], [0.283, 5.094, 13.462], [3.12, 4.274, 8.604], [8.546, 5.795, 5.688], [5.08, 2.885, 12.036], [6.052, 9.611, 12.167], [1.636, 7.568, 6.406], [7.845, 7.834, 11.556], [5.764, 4.244, 8.58], [7.321, 5.503, 10.338], [2.417, 1.943, 12.832], [8.265, 1.59, 6.516], [4.44, 8.177, 9.327], [0.545, 6.816, 10.726], [4.634, 3.051, 10.496], [7.668, 10.124, 10.212], [0.289, 7.352, 5.48], [3.415, 0.221, 6.341], [7.674, 5.69, 12.995], [3.578, 8.776, 10.544], [9.588, 9.929, 8.344], [5.937, 1.498, 12.115], [2.534, 0.747, 13.919], [9.0, 3.188, 13.332], [7.849, 1.303, 8.094], [10.303, 8.498, 8.394], [2.657, 5.803, 8.654], [1.421, 5.906, 9.712], [7.112, 9.356, 7.712], [8.732, 4.411, 6.507], [4.313, 8.902, 7.891], [8.168, 8.371, 5.479], [1.395, 0.747, 10.209], [2.316, 1.675, 11.206], [10.444, 8.063, 9.908], [4.19, 2.051, 8.03], [7.878, 3.098, 6.014], [7.061, 4.22, 16.575], [4.153, 3.16, 19.66], [0.814, 5.914, 19.884], [2.401, 0.383, 17.954], [0.711, 4.247, 23.52], [0.659, 3.108, 18.923], [4.213, 4.247, 23.52], [0.712, 9.496, 23.521], [9.464, 1.838, 21.511], [4.15, 0.615, 19.818], [0.75, 0.719, 19.889], [7.713, 9.495, 23.52], [7.69, 10.074, 18.006], [2.401, 7.223, 19.424], [5.945, 7.02, 19.265], [4.214, 9.495, 23.52], [4.195, 9.878, 17.839], [5.964, 9.813, 21.701], [5.961, 1.84, 21.511], [9.464, 9.812, 21.7], [6.428, 8.53, 18.128], [0.478, 4.224, 16.778], [10.468, 6.019, 15.116], [2.462, 8.345, 23.091], [4.21, 7.055, 23.458], [7.796, 2.296, 15.349], [9.464, 3.096, 23.093], [7.454, 3.102, 19.716], [4.213, 5.68, 21.99], [7.715, 4.246, 23.521], [7.715, 7.054, 23.461], [4.214, 1.806, 23.468], [9.666, 7.056, 19.358], [2.463, 4.565, 21.702], [5.812, 0.566, 17.864], [8.658, 0.851, 14.006], [9.464, 4.56, 21.698], [5.963, 3.095, 23.094], [9.464, 8.345, 23.092], [7.627, 0.582, 19.818], [0.713, 7.054, 23.465], [4.214, 0.433, 21.995], [2.457, 7.091, 21.507], [4.216, 5.839, 19.813], [0.714, 1.805, 23.466], [5.609, 3.152, 17.507], [4.199, 4.509, 18.189], [0.52, 9.919, 18.263], [2.465, 1.843, 21.513], [3.785, 9.633, 15.842], [9.214, 2.294, 19.373], [2.463, 3.097, 23.095], [9.45, 0.856, 17.997], [8.774, 3.823, 17.825], [2.474, 1.853, 19.391], [5.964, 4.563, 21.703], [5.964, 7.088, 21.509], [5.873, 1.982, 19.382], [7.771, 6.345, 19.812], [9.824, 6.093, 17.613], [8.911, 4.961, 15.821], [7.714, 0.43, 21.993], [0.713, 5.682, 21.991], [1.918, 8.166, 17.533], [9.224, 8.759, 18.321], [7.713, 1.804, 23.463], [0.715, 0.433, 21.994], [0.796, 8.486, 19.7], [7.715, 5.68, 21.991], [9.466, 7.088, 21.509], [5.963, 8.346, 23.091], [2.464, 9.817, 21.704], [6.696, 4.817, 13.444], [9.768, 7.917, 14.789], [1.199, 3.608, 17.75], [7.99, 0.837, 15.238], [9.613, 4.739, 17.143], [5.07, 0.247, 13.923], [1.735, 6.692, 15.627], [6.016, 4.11, 12.481], [5.932, 5.643, 17.701], [2.187, 7.004, 16.842], [1.445, 9.881, 11.091], [4.112, 8.342, 19.152], [8.542, 2.224, 14.116], [0.237, 9.839, 16.099], [6.419, 4.678, 14.767], [10.227, 8.923, 15.424], [5.705, 0.297, 12.728], [2.876, 6.083, 17.638], [2.548, 3.31, 17.657], [7.724, 10.334, 16.014]]}, "structure_after_r2SCAN": {"cell_angstrom": [10.5, 10.5, 29.0], "elements": "Si O Si O O O O O O Si O O O O Si Si O Si O Si O O O O Si O Si Si O O Si O O Si Si Si O O O Si O Si O O O Si Si Si Si O O O O O O O O O O O Si Si O O Si O O Si O O O O Hf O O O O O O O O O O O Hf Hf Hf O Hf O O O O O Hf Hf O O Hf O Hf O O O Hf O O O O Hf Hf O O Hf O O O O Hf Hf O O Hf Hf O O Hf O O Hf O O O Hf Hf O O O Hf O Hf O Hf O B O B B B O O O O B O O B O O B B O O O", "tags": "11101010110010101110000110000110000010011010110111100110111000100001110011112122211211121222111221212222121122212221211121121112211112211221222211111111111111111111", "positions_angstrom": [[3.55, 10.056, 14.198], [10.283, 1.196, 10.336], [2.408, 8.763, 11.645], [9.895, 1.526, 6.407], [3.737, 2.842, 12.942], [2.95, 8.216, 5.685], [3.143, 8.942, 13.072], [3.954, 6.67, 9.11], [8.24, 3.089, 9.957], [9.857, 2.718, 9.916], [7.539, 0.433, 5.639], [5.524, 9.154, 5.61], [1.55, 7.388, 11.798], [8.316, 4.594, 8.051], [6.858, 8.951, 10.956], [4.426, 3.384, 8.933], [1.051, 2.69, 13.3], [7.313, 4.294, 9.251], [10.505, 3.646, 11.084], [0.412, 2.685, 6.95], [1.203, 8.597, 7.596], [1.874, 0.763, 8.574], [1.94, 2.366, 6.534], [9.694, 6.082, 11.253], [8.104, 6.267, 11.464], [10.326, 4.081, 6.385], [7.068, 9.426, 6.08], [8.041, 10.284, 8.68], [0.317, 2.795, 8.579], [5.923, 8.206, 9.884], [10.438, 3.664, 12.69], [9.375, 7.399, 7.63], [2.1, 6.208, 7.179], [9.219, 7.242, 6.013], [4.06, 9.236, 6.34], [2.875, 1.327, 7.384], [0.2, 5.098, 13.35], [3.12, 4.274, 8.604], [8.546, 5.795, 5.688], [5.05, 2.848, 11.998], [6.047, 9.575, 12.18], [1.636, 7.568, 6.406], [7.871, 7.852, 11.508], [5.764, 4.244, 8.58], [7.287, 5.541, 10.278], [2.382, 1.95, 12.802], [8.265, 1.59, 6.516], [4.431, 8.178, 9.318], [0.524, 6.791, 10.692], [4.58, 3.011, 10.475], [7.649, 10.144, 10.209], [0.289, 7.352, 5.48], [3.415, 0.221, 6.341], [7.624, 5.703, 12.916], [3.523, 8.801, 10.477], [9.588, 9.929, 8.344], [5.888, 1.455, 12.062], [2.466, 0.723, 13.848], [8.96, 3.167, 13.19], [7.849, 1.303, 8.094], [10.303, 8.498, 8.394], [2.657, 5.803, 8.654], [1.409, 5.891, 9.688], [7.112, 9.356, 7.712], [8.732, 4.411, 6.507], [4.313, 8.902, 7.891], [8.168, 8.371, 5.479], [1.361, 0.749, 10.191], [2.281, 1.675, 11.184], [10.436, 8.058, 9.9], [4.19, 2.051, 8.03], [7.878, 3.098, 6.014], [6.834, 4.254, 16.363], [3.868, 3.134, 19.304], [0.515, 5.875, 19.517], [2.155, 0.341, 17.653], [0.424, 4.213, 23.159], [0.42, 3.07, 18.56], [3.925, 4.213, 23.159], [0.425, 9.462, 23.16], [9.177, 1.804, 21.15], [3.906, 0.587, 19.478], [0.446, 0.709, 19.527], [7.425, 9.461, 23.159], [7.422, 10.07, 17.664], [2.098, 7.181, 19.076], [5.631, 7.014, 18.948], [3.926, 9.462, 23.16], [4.029, 9.83, 17.662], [5.676, 9.779, 21.34], [5.674, 1.806, 21.15], [9.176, 9.778, 21.339], [6.038, 8.596, 17.851], [0.242, 4.221, 16.432], [10.175, 6.119, 14.882], [2.175, 8.311, 22.73], [3.922, 7.022, 23.097], [7.598, 2.267, 15.087], [9.176, 3.062, 22.732], [7.202, 3.084, 19.354], [3.926, 5.647, 21.629], [7.428, 4.212, 23.16], [7.428, 7.02, 23.1], [3.927, 1.772, 23.107], [9.379, 7.044, 18.987], [2.175, 4.531, 21.341], [5.582, 0.604, 17.522], [8.438, 0.834, 13.71], [9.176, 4.526, 21.337], [5.676, 3.061, 22.733], [9.176, 8.311, 22.731], [7.372, 0.564, 19.475], [0.426, 7.02, 23.104], [3.927, 0.4, 21.634], [2.17, 7.057, 21.146], [3.927, 5.791, 19.464], [0.426, 1.771, 23.106], [5.35, 3.163, 17.186], [3.923, 4.49, 17.829], [0.266, 9.897, 17.908], [2.177, 1.809, 21.152], [3.652, 9.526, 15.704], [8.976, 2.264, 19.028], [2.176, 3.063, 22.734], [9.168, 0.848, 17.629], [8.581, 3.891, 17.576], [2.198, 1.828, 19.026], [5.677, 4.529, 21.342], [5.676, 7.055, 21.148], [5.613, 1.994, 19.035], [7.485, 6.358, 19.438], [9.647, 6.15, 17.186], [8.658, 4.933, 15.519], [7.427, 0.397, 21.632], [0.425, 5.648, 21.63], [1.662, 8.18, 17.227], [8.931, 8.737, 17.951], [7.426, 1.77, 23.102], [0.427, 0.399, 21.633], [0.489, 8.458, 19.352], [7.428, 5.646, 21.63], [9.179, 7.054, 21.148], [5.676, 8.312, 22.73], [2.177, 9.783, 21.343], [6.61, 4.843, 13.308], [9.504, 7.998, 14.395], [0.952, 3.585, 17.387], [7.749, 0.815, 14.931], [9.4, 4.744, 16.803], [4.99, 0.243, 13.87], [1.467, 6.789, 15.287], [6.042, 4.06, 12.34], [5.657, 5.664, 17.391], [1.948, 7.046, 16.5], [1.391, 9.879, 11.061], [3.815, 8.299, 18.968], [8.394, 2.202, 13.889], [0.002, 9.874, 15.744], [6.184, 4.763, 14.589], [9.976, 8.992, 15.036], [5.656, 0.267, 12.691], [2.64, 6.1, 17.265], [2.297, 3.293, 17.287], [7.458, 10.294, 15.674]]}, "notes_on_the_results": {"known_limit": "The melt's height was fixed by an assumed volume for each oxide, mostly near its crystal's, so the added thickness largely repeats that input, and says little about which volumes suit a glass. Also, the blank's own HfO₂ opens about two Si–O–Si bridges a cell, and leaves about four more oxygens on one Si, so a gain in bridges against the blank needn't mean that a layer makes any. "}, "run_times": ["melt and quench of 2 cells with the learned potential PET-MAD, 64 runs (164 atoms): 2,351 to 4,803 s each on 4 vCPUs (AMD EPYC, Intel Xeon).", "r²SCAN relaxation, 128 runs (164 atoms): 96 to 655 s each on 16 vCPUs (AMD EPYC, Intel Xeon).", "HSE06 single point, 4 runs (164 atoms): 414 to 902 s each on 16 vCPUs (AMD EPYC, Intel Xeon)."]}